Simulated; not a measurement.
{"formula": "MgCdNp2O8", "space_group": "Cmmm", "property": "refractive index and optical absorption", "method": {"name": "r²SCAN by independent particles, moved to HSE06's gap, without excitons, local fields, phonons or spin–orbit coupling", "program": "dft", "known_error": "We have no test on magnets, and in our tests on 54 other crystals with direct gaps over 1.2 eV, it missed the refractive index measured below the gap by 3% on average."}, "notes": ["Spin–orbit coupling, which is left out, splits a partly filled f shell, and may change the gap and this spectrum markedly.", "The onsets share the error of HSE06's gap. We have no test on such magnets, and in our tests on four magnetic dioxides of actinides HSE06 missed the measured gap by 0.3 eV on average.", "The remaining notes are on the crystal's structure and ground state.", "A partly filled 5f shell has several states in r²SCAN, and a calculation can end in one that is up to 0.1 eV per atom above the lowest, with another gap and another ranking of the magnetic orders.", "The ground state's moments on neptunium are the spins alone, without the orbital moments that spin–orbit coupling brings. The real moments on neptunium, and their order, may be quite different, or they may vanish.", "r²SCAN puts the filled 5f levels of neptunium too high and the empty ones too low, so the real gap may be much wider than r²SCAN's, as it was by 1.5 to 2 eV in our tests of three dioxides.", "With spin–orbit coupling a gap in r²SCAN is usually too narrow, so it needn't be nearer the real one than the gap without.", "r²SCAN can choose the wrong magnetic order, or give one to a crystal that really has none."], "caution": "Some of these results are doubtful; see the notes after them.", "structure": {"cell": {"a": 6.628, "b": 6.867, "c": 6.946}, "sites": [["Mg", "2a", 0, 0, 0], ["Cd", "2d", 0, 0, 0.5], ["Np", "4l", 0, 0.5, 0.2457], ["O", "4i", 0, 0.3094, 0], ["O", "4j", 0, 0.3182, 0.5], ["O", "8o", 0.2103, 0, 0.2346]], "relaxed_in": "r²SCAN", "starting_structure": "a calculated one from the Alexandria database"}, "values": {"refractive_index_at_long_wavelengths": 2.14, "electronic_permittivity": 4.56, "refractive_index_at_589_nm": 2.2, "refractive_index_at_589_nm_by_polarisation": {"along a": 2.25, "along b": 1.99, "along c": 2.35}, "birefringence_at_long_wavelengths": 0.318, "birefringence_at_589_nm": 0.362, "abbe_number": 22, "onset_of_direct_absorption_at_1_per_μm_eV": 4.07, "onset_above_band_gap_eV": 0.88, "onset_of_direct_absorption_at_10_per_μm_eV": 4.28, "direct_absorption_at_589_nm_per_μm": 0, "efficiency_of_an_ideal_solar_cell_0.5_μm_thick_by_direct_absorption_percent": 0.5}, "ground_state": {"method": "r²SCAN", "program": "dft", "energy_above_hull_meV_per_atom": 8, "magnetic_order": "antiferromagnetic"}, "notes_on_the_results": {"notes": ["Every transition is moved up by 1.85 eV, which makes the least direct gap 3.30 eV, as in HSE06. The band gap in HSE06 is 3.20 eV, and without phonons nothing is absorbed between the two.", "The transition across r²SCAN's least direct gap is forbidden or nearly so: its Kane energy 2|p|²/m is under 0.01 eV. The first transition at that point whose mean Kane energy is 1 eV or more lies 1.27 eV higher.", "Direct absorption that is under 1 per μm, but can still matter in a thick piece, begins at the least direct gap of 3.30 eV.", "Some polarisation reaches 1 per μm at 3.92 eV, and at 4.12 eV all of them do, a spread of 0.20 eV. By axis, it is first reached at 4.12 eV along a, 3.92 eV along b and 4.09 eV along c. In between, the strongest absorption falls back to 1.1 per μm, at 4.00 eV.", "Up to 10 eV, the mean ε₂, smoothed by 0.1 eV, has 5 peaks, of which the lowest in energy and the most prominent are 3.7 at 4.5 eV, 3.9 at 5.6 eV, 5.0 at 7.8 eV and 4.0 at 9.5 eV.", "Sunlight (AM1.5G) offers 1.1 mA/cm² above the band gap of 3.20 eV, of which a film 500 nm thick on a mirror, with no reflection at its front, absorbs 0.2 by direct transitions. With only the radiative loss of a perfect absorber with that gap, a film's efficiency would be 0.5%. That is as uncertain as the absorption near the edge.", "The shift exceeds the gap that it corrects, so the strength of the absorption near the edge is uncertain. Where that absorption is strong, the index is uncertain too, even at long wavelengths. In a magnet one shift for all transitions is crude, and those within an ion's own shell, which colour many such crystals, are missing. With Np, spin–orbit coupling could lower the edge by anything from almost nothing to about 1.2 eV, and no value from this spectrum is corrected for that. If p, d or f levels of Np form a band edge, spin–orbit coupling mixes them, which can brighten a weak or forbidden transition, though not one that parity forbids, and can shrink the spread between polarisations. r²SCAN misplaces the f levels of Np, so the transitions from or to them are unreliable."]}, "run_times": {"this_property": ["HSE06 single point with band energies, 2 runs (24 atoms, 30 k-points, bands at 7 k-points, spin-polarised): 3.9 to 5.3 min each on 16 vCPUs (AMD EPYC).", "PBEsol+U single point, 2 runs (24 atoms, 12 k-points, spin-polarised): 25 s each on 4 vCPUs (Intel Xeon).", "PBEsol+U search for the lowest filling of the orbitals (24 atoms, 12 k-points, spin-polarised, light settings): 24 s on 4 vCPUs (Intel Xeon).", "r²SCAN single point with independent-particle optics, 2 runs (24 atoms, 128 k-points, spin-polarised): 55 s (1 k-point for the optics, 79 empty bands) and 11 min (118 empty bands, k·p interpolation between the k-points) on 16 vCPUs (Intel Xeon).", "Together these used 5.7 vCPU-hours."]}}